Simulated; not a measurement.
{"material": "amorphous InLuO₃ on GaN", "family": "amorphous insulators on GaN and silicon carbide", "design": {"channel": "GaN", "host": "Lu", "guest": "In", "share": 0.5, "nitrogen": 0}, "what": "one cell of amorphous InLuO₃", "formula": "In22Lu22O66", "method": "Quenched from the melt with the learned potential PET-MAD, which also gave the vibrations, and relaxed with its cell in r²SCAN (our DFT code). The gap with vibrations is from one snapshot, so its difference from the gap at rest is noisy. A gap is at Γ. It passes over one filled level for every 20 anions, and up to as many empty ones that are spread over fewer than ten atoms. The optical permittivity is from r²SCAN in VASP.", "check_against_measurements": {"summary": "Barriers for holes were compared with 18 photoemission values from three groups, mostly of simple oxides on GaN. A change of insulator within one group's values was 0.63 eV off, against 1.03 eV for predicting no change, but among the metal oxides alone it was hardly better than predicting no change. Barriers for electrons failed the same check (1.6 eV off, no better than no change), and oxynitrides, the interface's own dipole and the other properties are unchecked.", "properties": {"barrier for holes": {"bar": "missed, with an error in a change of 0.63 eV, where 0.5 was allowed and predicting no change gives 1.03", "least_change_taken_as_resolved": "0.65 eV"}}, "failed": {"barrier for electrons": "an error in a change of 1.63 eV, against a bar of 0.50 and 1.60 for predicting no change"}}, "known_limit": "Against 12 measured cases on GaN and SiC, ten of this method's conduction edges were within about 0.8 eV, as often high as low. MgO's was about 3 eV too low, and that of an oxide of Al and Ti 1.5 eV too high. So a change in the barrier for electrons between insulators was no better than predicting none.", "caveats": ["By our own rule, a cell is partly crystallised if its cations' strongest Bragg peak is over half a perfect crystal's. Glassy ones have 0.15 to 0.4 of it, and some lie between.", "The hybrid's gaps of these glasses can miss those of real films by about 2 eV either way. Silica's is 9.9 eV against a measured 8.9 (Afanas'ev and Stesmans, 2000), and MgO's barriers on GaN are 2.3 eV for holes and 0.1 for electrons, against a measured 1.2 and 2.8 (Supardan and colleagues, 2019)."], "quench_ps": 13.8, "partly_crystallised": false, "density_g_cm3": 7.989, "optical_permittivity_zz": 3.963, "gap_ev": {"r2scan": 1.987, "hse06": 3.071, "dielectric_dependent_pbe0": 3.82, "dielectric_dependent_pbe0_with_vibrations": 3.541}, "cations": {"In": {"anions_around": 5.182, "median_bond_angstrom": 2.129}, "Lu": {"anions_around": 6.455, "median_bond_angstrom": 2.276}}, "largest_force_left_ev_angstrom": 0.045, "structure_from_learned_potential": {"lattice_angstrom": [[11.603, 0.0, 0.0], [0.0, 11.603, 0.0], [0.0, 0.0, 11.603]], "sites_fractional": [["O", 0.3019, 0.405, 0.8245], ["O", 0.0454, 0.8326, 0.8229], ["O", 0.694, 0.1095, 0.3889], ["Lu", 0.097, 0.681, 0.3644], ["O", 0.7983, 0.0935, 0.8363], ["In", 0.1235, 0.9784, 0.8952], ["O", 0.9214, 0.6103, 0.3419], ["O", 0.6759, 0.3536, 0.2197], ["O", 0.3967, 0.8602, 0.1817], ["Lu", 0.0543, 0.5149, 0.1243], ["O", 0.6605, 0.2032, 0.0069], ["In", 0.0287, 0.8826, 0.1284], ["O", 0.4409, 0.1812, 0.2105], ["O", 0.6806, 0.5958, 0.2565], ["In", 0.8473, 0.0359, 0.6674], ["O", 0.114, 0.5264, 0.486], ["In", 0.9469, 0.1839, 0.8729], ["Lu", 0.5512, 0.8898, 0.058], ["In", 0.8272, 0.8211, 0.5115], ["In", 0.4828, 0.2103, 0.0252], ["In", 0.7732, 0.3183, 0.543], ["O", 0.4401, 0.7722, 0.6595], ["O", 0.9798, 0.6073, 0.7291], ["In", 0.3439, 0.5021, 0.966], ["O", 0.6737, 0.7461, 0.0745], ["O", 0.3177, 0.1713, 0.6514], ["O", 0.0096, 0.0598, 0.7423], ["O", 0.2412, 0.7701, 0.4495], ["O", 0.0906, 0.3574, 0.2481], ["O", 0.2385, 0.6649, 0.9452], ["O", 0.4298, 0.4651, 0.2774], ["In", 0.1032, 0.8093, 0.6549], ["O", 0.6579, 0.4785, 0.0058], ["O", 0.4912, 0.228, 0.5136], ["O", 0.4793, 0.2212, 0.8404], ["O", 0.0425, 0.4948, 0.9331], ["Lu", 0.6338, 0.1748, 0.2306], ["Lu", 0.344, 0.6499, 0.5506], ["Lu", 0.9377, 0.5663, 0.5464], ["O", 0.7452, 0.6585, 0.5266], ["Lu", 0.779, 0.0308, 0.0197], ["O", 0.2271, 0.6871, 0.6909], ["O", 0.4375, 0.9891, 0.471], ["O", 0.2787, 0.9236, 0.7981], ["O", 0.8175, 0.3312, 0.8678], ["Lu", 0.6462, 0.5389, 0.6437], ["O", 0.6595, 0.9341, 0.9165], ["In", 0.3553, 0.9286, 0.6221], ["Lu", 0.6081, 0.6424, 0.9481], ["O", 0.2559, 0.0188, 0.3271], ["O", 0.9976, 0.0641, 0.281], ["O", 0.4646, 0.7213, 0.4171], ["O", 0.1809, 0.963, 0.5841], ["Lu", 0.026, 0.1973, 0.1649], ["In", 0.5566, 0.4866, 0.1574], ["O", 0.1248, 0.1841, 0.4927], ["Lu", 0.8025, 0.4643, 0.313], ["In", 0.0519, 0.6684, 0.891], ["In", 0.1039, 0.3562, 0.4267], ["O", 0.0441, 0.8432, 0.3025], ["O", 0.419, 0.0402, 0.0044], ["O", 0.4458, 0.6163, 0.059], ["Lu", 0.4815, 0.3941, 0.4317], ["Lu", 0.8224, 0.0053, 0.295], ["O", 0.5014, 0.0048, 0.7078], ["Lu", 0.6685, 0.2358, 0.815], ["O", 0.8538, 0.8989, 0.14], ["O", 0.2094, 0.1916, 0.1098], ["O", 0.9912, 0.2902, 0.0121], ["Lu", 0.2999, 0.34, 0.2059], ["In", 0.5999, 0.8519, 0.7648], ["O", 0.442, 0.4941, 0.5802], ["O", 0.6513, 0.0057, 0.1602], ["In", 0.3656, 0.8645, 0.3582], ["O", 0.7288, 0.1757, 0.6335], ["O", 0.8737, 0.4838, 0.1459], ["O", 0.2133, 0.4326, 0.0674], ["In", 0.1393, 0.1615, 0.6732], ["In", 0.3352, 0.752, 0.8185], ["Lu", 0.0851, 0.985, 0.4148], ["In", 0.632, 0.7007, 0.3875], ["In", 0.3018, 0.0409, 0.1488], ["In", 0.9337, 0.4466, 0.794], ["O", 0.7141, 0.9162, 0.6262], ["O", 0.5968, 0.3797, 0.7217], ["O", 0.6468, 0.6708, 0.7711], ["Lu", 0.3213, 0.1538, 0.4586], ["In", 0.2929, 0.7293, 0.1086], ["O", 0.826, 0.1684, 0.1643], ["O", 0.7544, 0.8279, 0.3443], ["Lu", 0.1606, 0.3205, 0.9284], ["O", 0.049, 0.3008, 0.7657], ["O", 0.4819, 0.7874, 0.9073], ["O", 0.9079, 0.9857, 0.4979], ["O", 0.6625, 0.4334, 0.4617], ["In", 0.3759, 0.0766, 0.8271], ["Lu", 0.7864, 0.3483, 0.0557], ["O", 0.9897, 0.0439, 0.0039], ["O", 0.9929, 0.7506, 0.5304], ["O", 0.9863, 0.704, 0.0664], ["Lu", 0.42, 0.3348, 0.7011], ["O", 0.9125, 0.3778, 0.4479], ["O", 0.818, 0.4577, 0.6512], ["Lu", 0.5932, 0.0744, 0.5383], ["Lu", 0.8206, 0.7138, 0.1787], ["O", 0.2952, 0.3218, 0.3973], ["O", 0.1814, 0.6353, 0.2089], ["O", 0.2024, 0.1421, 0.8608], ["O", 0.4321, 0.3726, 0.0618], ["O", 0.1936, 0.904, 0.06]]}, "structure_after_r2scan": {"lattice_angstrom": [[11.528, 0.136, 0.131], [0.136, 11.372, -0.355], [0.131, -0.355, 11.796]], "sites_fractional": [["O", 0.2988, 0.4068, 0.8208], ["O", 0.0492, 0.8354, 0.8454], ["O", 0.7079, 0.1337, 0.3955], ["Lu", 0.0917, 0.6869, 0.3683], ["O", 0.8029, 0.0966, 0.8342], ["In", 0.1331, 0.9798, 0.9189], ["O", 0.9166, 0.6237, 0.3694], ["O", 0.671, 0.3623, 0.227], ["O", 0.4016, 0.8631, 0.1779], ["Lu", 0.0437, 0.5095, 0.1105], ["O", 0.6685, 0.2046, 0.008], ["In", 0.0391, 0.8365, 0.1416], ["O", 0.4481, 0.1814, 0.207], ["O", 0.6679, 0.6102, 0.2628], ["In", 0.845, 0.0327, 0.6669], ["O", 0.1283, 0.5324, 0.4833], ["In", 0.9473, 0.1884, 0.8804], ["Lu", 0.5509, 0.8924, 0.0465], ["In", 0.8409, 0.814, 0.4901], ["In", 0.4899, 0.2027, 0.024], ["In", 0.7808, 0.2939, 0.517], ["O", 0.4386, 0.7474, 0.6514], ["O", 0.9731, 0.6017, 0.7315], ["In", 0.3503, 0.4943, 0.9669], ["O", 0.6712, 0.7429, 0.059], ["O", 0.3182, 0.1744, 0.6609], ["O", 0.0153, 0.0289, 0.7253], ["O", 0.2351, 0.7724, 0.445], ["O", 0.097, 0.3669, 0.2465], ["O", 0.2443, 0.6608, 0.9359], ["O", 0.4191, 0.469, 0.2843], ["In", 0.0984, 0.8466, 0.6727], ["O", 0.6569, 0.4785, 0.0171], ["O", 0.4903, 0.2241, 0.5217], ["O", 0.4833, 0.2189, 0.8408], ["O", 0.0451, 0.4907, 0.9199], ["Lu", 0.6422, 0.1776, 0.232], ["Lu", 0.3166, 0.6319, 0.5406], ["Lu", 0.9434, 0.5664, 0.5534], ["O", 0.7387, 0.6557, 0.5204], ["Lu", 0.7876, 0.0272, 0.0179], ["O", 0.2126, 0.6982, 0.6855], ["O", 0.4488, 0.9789, 0.4664], ["O", 0.2759, 0.9212, 0.7932], ["O", 0.8184, 0.3395, 0.8793], ["Lu", 0.6447, 0.5325, 0.636], ["O", 0.6648, 0.9326, 0.911], ["In", 0.3669, 0.9085, 0.612], ["Lu", 0.6063, 0.6293, 0.9358], ["O", 0.2598, 0.0156, 0.331], ["O", 0.0046, 0.0927, 0.2994], ["O", 0.4504, 0.7125, 0.4154], ["O", 0.1996, 0.9745, 0.5775], ["Lu", 0.0281, 0.197, 0.1618], ["In", 0.5488, 0.4955, 0.1656], ["O", 0.126, 0.1887, 0.5028], ["Lu", 0.7924, 0.4833, 0.3297], ["In", 0.0597, 0.6631, 0.8798], ["In", 0.1072, 0.3518, 0.4213], ["O", 0.0163, 0.8531, 0.3191], ["O", 0.4158, 0.0358, 0.9966], ["O", 0.4455, 0.617, 0.0602], ["Lu", 0.4803, 0.3831, 0.4245], ["Lu", 0.8409, 0.0093, 0.2975], ["O", 0.5037, 0.9932, 0.7013], ["Lu", 0.6706, 0.2485, 0.8188], ["O", 0.8674, 0.8983, 0.1385], ["O", 0.2124, 0.1823, 0.1171], ["O", 0.9901, 0.311, 0.0262], ["Lu", 0.2965, 0.339, 0.2045], ["In", 0.6108, 0.8466, 0.7599], ["O", 0.434, 0.4835, 0.5761], ["O", 0.6531, 0.006, 0.1512], ["In", 0.3623, 0.8568, 0.3523], ["O", 0.7265, 0.1799, 0.638], ["O", 0.8647, 0.5009, 0.1621], ["O", 0.2145, 0.4335, 0.0644], ["In", 0.1402, 0.1487, 0.6766], ["In", 0.3361, 0.7452, 0.8076], ["Lu", 0.0862, 0.0001, 0.4219], ["In", 0.6213, 0.7194, 0.4015], ["In", 0.3134, 0.0407, 0.158], ["In", 0.9227, 0.4434, 0.7877], ["O", 0.7169, 0.9105, 0.6167], ["O", 0.5882, 0.4022, 0.7475], ["O", 0.6613, 0.6676, 0.7679], ["Lu", 0.3229, 0.1461, 0.4704], ["In", 0.297, 0.7342, 0.096], ["O", 0.8278, 0.1678, 0.1669], ["O", 0.744, 0.8392, 0.3437], ["Lu", 0.1587, 0.329, 0.9178], ["O", 0.0398, 0.2896, 0.7655], ["O", 0.4812, 0.7782, 0.9004], ["O", 0.9038, 0.9933, 0.4935], ["O", 0.6603, 0.4207, 0.4641], ["In", 0.375, 0.0766, 0.8202], ["Lu", 0.7869, 0.3535, 0.0671], ["O", 0.9879, 0.0648, 0.0016], ["O", 0.9985, 0.7574, 0.5504], ["O", 0.9716, 0.6857, 0.0558], ["Lu", 0.424, 0.3352, 0.6986], ["O", 0.9171, 0.3804, 0.4389], ["O", 0.8171, 0.4437, 0.6414], ["Lu", 0.6002, 0.0682, 0.5376], ["Lu", 0.8027, 0.7117, 0.1681], ["O", 0.2968, 0.3074, 0.3924], ["O", 0.1595, 0.6714, 0.1936], ["O", 0.1957, 0.1416, 0.8636], ["O", 0.4335, 0.3702, 0.0653], ["O", 0.1912, 0.9021, 0.0712]]}, "run_times": ["r²SCAN and HSE06 on the channel's crystal in our DFT code (4 atoms): 11 s on 16 vCPUs (Intel Xeon).", "melt, quench and vibrations of the glass with PET-MAD, 6 runs (110 atoms): 2,014 to 2,132 s each on 4 vCPUs (AMD EPYC).", "r²SCAN relaxation of the glass in our DFT code, 6 runs (110 atoms): 348 to 1,799 s each on 16 vCPUs (Intel Xeon).", "levels of the glass in our DFT code, once with HSE06 and twice with dielectric-dependent PBE0, 6 runs (110 atoms): 777 to 2,196 s each on 16 vCPUs (Intel Xeon).", "melt and quench of the insulator on the channel with PET-MAD, 10 runs (292 atoms): 897 to 1,682 s each on 16 vCPUs (AMD EPYC, Intel Xeon).", "r²SCAN relaxation of the stack in our DFT code, 10 runs (382 atoms): 546 to 1,204 s each on 16 vCPUs (Intel Xeon)."]}